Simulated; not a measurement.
{"material": "amorphous La₀.₆Zr₀.₄O₁.₇ on Si", "family": "amorphous insulators on silicon, germanium and other cubic channels", "design": {"channel": "Si", "host": "La", "guest": "Zr", "share": 0.4, "nitrogen": 0}, "what": "one cell of amorphous La₀.₆Zr₀.₄O₁.₇", "formula": "La22Zr15O63", "method": "Quenched from the melt with the learned potential PET-MAD, which also gave the vibrations, and relaxed with its cell in r²SCAN (our DFT code). The gap with vibrations is from one snapshot, so its difference from the gap at rest is noisy. A gap is at Γ. It passes over one filled level for every 20 anions, and up to as many empty ones that are spread over fewer than ten atoms. The optical permittivity is from r²SCAN in VASP.", "check_against_measurements": {"summary": "This method failed its check, against internal photoemission from one group on 12 channels and photoemission from seven groups on silicon. Between channels, a change in the insulator's conduction edge over the channel's valence edge was 0.68 eV off (root mean square), where 0.5 was allowed and predicting no change gives 0.70. A change of insulator was 0.69 eV off for electrons, against 0.64, and 0.87 for holes, against 0.92. Without silica, both were about twice as far off as predicting no change. Against internal photoemission, the conduction edges of insulators other than silica lay 0.5 eV too low on silicon, on average, and 0.5 eV too high on germanium. Barriers for holes were 0.7 eV too high on average, and Al₂O₃'s and HfO₂'s on silicon 0.9 to 2.3 eV too high. Nine of the alloy channels weren't compared, SiGe among them. The channel's gap, which the barrier for electrons subtracts, is unchecked, as are the density, the permittivity and the bonds.", "properties": {}}, "caveats": ["By our own rule, a cell is partly crystallised if its cations' strongest Bragg peak is over half a perfect crystal's. Glassy ones have 0.15 to 0.4 of it, and some lie between.", "The hybrid's gaps of these glasses can miss those of real films by about 2 eV either way. Silica's is 9.9 eV against a measured 8.9 (Afanas'ev and Stesmans, 2000)."], "quench_ps": 13.8, "partly_crystallised": false, "density_g_cm3": 5.748, "optical_permittivity_zz": 4.3, "gap_ev": {"r2scan": 4.067, "hse06": 5.079, "dielectric_dependent_pbe0": 5.671, "dielectric_dependent_pbe0_with_vibrations": 5.541}, "cations": {"La": {"anions_around": 6.773, "median_bond_angstrom": 2.468}, "Zr": {"anions_around": 6.067, "median_bond_angstrom": 2.105}}, "largest_force_left_ev_angstrom": 0.062, "structure_from_learned_potential": {"lattice_angstrom": [[11.632, 0.0, 0.0], [0.0, 11.632, 0.0], [0.0, 0.0, 11.632]], "sites_fractional": [["La", 0.744, 0.4004, 0.1289], ["La", 0.7385, 0.9549, 0.3642], ["La", 0.1216, 0.9663, 0.3315], ["Zr", 0.2673, 0.8583, 0.104], ["Zr", 0.5631, 0.2912, 0.8678], ["O", 0.251, 0.0282, 0.4793], ["O", 0.5627, 0.3257, 0.1392], ["La", 0.2421, 0.8828, 0.6241], ["O", 0.8134, 0.5392, 0.8012], ["O", 0.1344, 0.1982, 0.3378], ["O", 0.3122, 0.8917, 0.2764], ["O", 0.7996, 0.4956, 0.4879], ["O", 0.2787, 0.6772, 0.1591], ["La", 0.1081, 0.0098, 0.9096], ["O", 0.7418, 0.9627, 0.9827], ["O", 0.5806, 0.1414, 0.9758], ["O", 0.6324, 0.2022, 0.329], ["O", 0.561, 0.0942, 0.5438], ["Zr", 0.1126, 0.6327, 0.183], ["O", 0.2519, 0.7476, 0.4878], ["Zr", 0.7396, 0.3448, 0.4297], ["O", 0.6523, 0.946, 0.7438], ["La", 0.2984, 0.1899, 0.0703], ["O", 0.9486, 0.0865, 0.0177], ["La", 0.6823, 0.6339, 0.3468], ["O", 0.9182, 0.0115, 0.2663], ["Zr", 0.7968, 0.8766, 0.8261], ["La", 0.4698, 0.9952, 0.8579], ["O", 0.4344, 0.1599, 0.218], ["O", 0.0316, 0.1355, 0.5689], ["O", 0.4152, 0.8475, 0.7256], ["O", 0.1476, 0.3648, 0.5398], ["O", 0.5227, 0.8612, 0.4231], ["O", 0.8546, 0.0482, 0.7776], ["O", 0.0598, 0.4538, 0.8225], ["Zr", 0.5996, 0.1441, 0.1543], ["La", 0.3363, 0.6885, 0.8474], ["O", 0.5389, 0.6368, 0.4835], ["O", 0.1346, 0.4535, 0.1591], ["O", 0.5404, 0.1574, 0.7476], ["La", 0.9288, 0.7041, 0.5024], ["O", 0.2737, 0.5197, 0.9391], ["O", 0.1812, 0.0157, 0.1167], ["O", 0.8518, 0.3246, 0.299], ["O", 0.0814, 0.8077, 0.1946], ["La", 0.909, 0.8771, 0.1099], ["La", 0.3845, 0.7065, 0.3511], ["Zr", 0.4935, 0.3217, 0.3172], ["O", 0.3623, 0.3946, 0.2296], ["O", 0.5482, 0.3638, 0.4975], ["La", 0.898, 0.414, 0.6859], ["O", 0.5382, 0.6507, 0.2067], ["O", 0.604, 0.982, 0.2125], ["La", 0.4324, 0.0294, 0.3733], ["O", 0.1574, 0.2838, 0.9705], ["O", 0.3018, 0.2076, 0.6558], ["O", 0.7512, 0.7801, 0.4711], ["O", 0.0206, 0.8859, 0.4945], ["O", 0.7652, 0.1961, 0.1094], ["Zr", 0.4755, 0.5097, 0.5853], ["Zr", 0.1834, 0.1933, 0.5195], ["Zr", 0.4646, 0.2308, 0.5953], ["O", 0.374, 0.237, 0.4351], ["O", 0.1743, 0.7122, 0.7237], ["O", 0.8836, 0.8137, 0.6879], ["O", 0.3016, 0.0798, 0.9057], ["La", 0.1987, 0.4017, 0.3406], ["Zr", 0.7948, 0.1233, 0.9496], ["La", 0.2661, 0.3666, 0.8025], ["Zr", 0.6545, 0.5902, 0.8502], ["O", 0.6398, 0.4395, 0.3107], ["O", 0.9489, 0.8536, 0.9161], ["O", 0.3382, 0.5362, 0.6934], ["O", 0.0922, 0.5935, 0.3512], ["O", 0.198, 0.8212, 0.9495], ["O", 0.923, 0.3523, 0.0491], ["O", 0.4917, 0.3684, 0.7172], ["O", 0.0926, 0.9632, 0.7235], ["O", 0.0164, 0.6074, 0.0343], ["La", 0.5839, 0.807, 0.6015], ["La", 0.0091, 0.6751, 0.8274], ["La", 0.6002, 0.7979, 0.0847], ["Zr", 0.9565, 0.9887, 0.6197], ["O", 0.5691, 0.6176, 0.7059], ["O", 0.763, 0.2626, 0.5855], ["O", 0.4239, 0.8821, 0.0313], ["O", 0.3498, 0.5123, 0.4572], ["O", 0.513, 0.6465, 0.953], ["O", 0.6299, 0.4401, 0.9422], ["La", 0.1844, 0.5763, 0.571], ["La", 0.966, 0.1992, 0.1958], ["O", 0.7646, 0.7868, 0.2182], ["La", 0.4295, 0.4978, 0.0685], ["O", 0.7377, 0.2369, 0.8265], ["Zr", 0.7054, 0.1153, 0.6689], ["Zr", 0.0636, 0.4304, 0.9973], ["O", 0.4082, 0.3179, 0.9427], ["O", 0.7216, 0.7399, 0.9093], ["O", 0.7942, 0.0214, 0.5504], ["O", 0.987, 0.5822, 0.6348]]}, "structure_after_r2scan": {"lattice_angstrom": [[11.718, -0.416, 0.174], [-0.416, 11.56, -0.02], [0.174, -0.02, 11.603]], "sites_fractional": [["La", 0.7569, 0.4061, 0.1128], ["La", 0.7451, 0.0174, 0.3884], ["La", 0.1181, 0.9588, 0.3328], ["Zr", 0.2564, 0.8532, 0.0994], ["Zr", 0.5626, 0.2941, 0.8668], ["O", 0.2484, 0.0149, 0.471], ["O", 0.5805, 0.3179, 0.1262], ["La", 0.2482, 0.8684, 0.6217], ["O", 0.8179, 0.5785, 0.8327], ["O", 0.1333, 0.1825, 0.3493], ["O", 0.3039, 0.8796, 0.2706], ["O", 0.7935, 0.5437, 0.4561], ["O", 0.2668, 0.6668, 0.1382], ["La", 0.1125, 0.0212, 0.9076], ["O", 0.7285, 0.0079, 0.9862], ["O", 0.5352, 0.1472, 0.9784], ["O", 0.6393, 0.196, 0.3176], ["O", 0.5973, 0.0978, 0.5367], ["Zr", 0.1052, 0.6146, 0.176], ["O", 0.2076, 0.7297, 0.497], ["Zr", 0.7501, 0.3791, 0.4284], ["O", 0.6598, 0.9669, 0.7381], ["La", 0.3234, 0.1831, 0.0601], ["O", 0.9655, 0.0929, 0.0348], ["La", 0.667, 0.6507, 0.3331], ["O", 0.9182, 0.0234, 0.2773], ["Zr", 0.7838, 0.905, 0.8433], ["La", 0.473, 0.9935, 0.8496], ["O", 0.4484, 0.1436, 0.207], ["O", 0.0852, 0.1239, 0.6341], ["O", 0.4116, 0.8336, 0.7372], ["O", 0.1733, 0.3468, 0.541], ["O", 0.4345, 0.8587, 0.4841], ["O", 0.8768, 0.0683, 0.7915], ["O", 0.079, 0.4308, 0.7961], ["Zr", 0.612, 0.1279, 0.135], ["La", 0.3214, 0.6828, 0.8614], ["O", 0.5257, 0.6489, 0.479], ["O", 0.1002, 0.4055, 0.1587], ["O", 0.5507, 0.164, 0.7412], ["La", 0.8947, 0.7159, 0.5325], ["O", 0.2535, 0.4966, 0.9506], ["O", 0.1853, 0.0094, 0.1139], ["O", 0.8621, 0.3381, 0.3044], ["O", 0.0642, 0.7834, 0.2003], ["La", 0.9019, 0.8806, 0.1269], ["La", 0.351, 0.6959, 0.3631], ["Zr", 0.513, 0.3096, 0.3015], ["O", 0.3713, 0.3692, 0.2234], ["O", 0.5584, 0.3753, 0.4832], ["La", 0.8856, 0.4173, 0.7483], ["O", 0.5078, 0.6561, 0.2104], ["O", 0.6097, 0.9729, 0.2214], ["La", 0.4322, 0.0174, 0.3676], ["O", 0.1624, 0.2577, 0.9555], ["O", 0.331, 0.1931, 0.6486], ["O", 0.7286, 0.8188, 0.4529], ["O", 0.0072, 0.8942, 0.4987], ["O", 0.7746, 0.2066, 0.1093], ["Zr", 0.4716, 0.5121, 0.5817], ["Zr", 0.2073, 0.1801, 0.5243], ["Zr", 0.4921, 0.231, 0.5852], ["O", 0.3973, 0.2185, 0.4299], ["O", 0.1791, 0.697, 0.7366], ["O", 0.8597, 0.8325, 0.6978], ["O", 0.3052, 0.0743, 0.8896], ["La", 0.2103, 0.3899, 0.3405], ["Zr", 0.8415, 0.1606, 0.9494], ["La", 0.2756, 0.3429, 0.7863], ["Zr", 0.6492, 0.6044, 0.8486], ["O", 0.6537, 0.4455, 0.2917], ["O", 0.925, 0.8639, 0.9332], ["O", 0.3413, 0.5309, 0.6993], ["O", 0.1329, 0.5677, 0.3367], ["O", 0.1727, 0.8113, 0.9541], ["O", 0.916, 0.3333, 0.968], ["O", 0.498, 0.3689, 0.7077], ["O", 0.0816, 0.9121, 0.7414], ["O", 0.0222, 0.5775, 0.0236], ["La", 0.5748, 0.8117, 0.6028], ["La", 0.0084, 0.7078, 0.8389], ["La", 0.5816, 0.8003, 0.0858], ["Zr", 0.9692, 0.9889, 0.6382], ["O", 0.588, 0.6169, 0.693], ["O", 0.767, 0.2983, 0.5882], ["O", 0.4094, 0.8732, 0.017], ["O", 0.3439, 0.5072, 0.4631], ["O", 0.5031, 0.6361, 0.9498], ["O", 0.6392, 0.4449, 0.9309], ["La", 0.1648, 0.5529, 0.5938], ["La", 0.9813, 0.2126, 0.2083], ["O", 0.7545, 0.7492, 0.1712], ["La", 0.4208, 0.4984, 0.0724], ["O", 0.7412, 0.2446, 0.8259], ["Zr", 0.7217, 0.1337, 0.6748], ["Zr", 0.0876, 0.4145, 0.9769], ["O", 0.4101, 0.3312, 0.9351], ["O", 0.6825, 0.7713, 0.9018], ["O", 0.8316, 0.0621, 0.5611], ["O", 0.9704, 0.585, 0.6445]]}, "run_times": ["r²SCAN and HSE06 on the channel's crystal in our DFT code (8 atoms): 26 s on 16 vCPUs (Intel Xeon).", "melt, quench and vibrations of the glass with PET-MAD, 6 runs (100 atoms): 2,197 to 2,716 s each on 4 vCPUs (AMD EPYC).", "r²SCAN relaxation of the glass in our DFT code, 6 runs (100 atoms): 167 to 1,066 s each on 16 vCPUs (AMD EPYC, Intel Xeon).", "levels of the glass in our DFT code, once with HSE06 and twice with dielectric-dependent PBE0, 6 runs (100 atoms): 274 to 711 s each on 16 vCPUs (AMD EPYC, Intel Xeon).", "melt and quench of the insulator on the channel with PET-MAD, 10 runs (212 atoms): 546 to 983 s each on 16 vCPUs (AMD EPYC, Intel Xeon).", "r²SCAN relaxation of the stack in our DFT code, 10 runs (212 atoms): 111 to 246 s each on 16 vCPUs (AMD EPYC, Intel Xeon)."]}